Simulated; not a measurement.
{"title": "P(SiH₃)₃(g) → P(SiH₃)₂* + SiH₃*, at an adatom and the nearest rest atom (bare Si and bare Si) on Si(111)-2×2 with adatoms", "sort": "dissociative adsorption", "process": "epitaxy on Si from the vapour, or its doping, pretreatment or contamination", "equation": "P(SiH₃)₃(g) → P(SiH₃)₂* + SiH₃*", "surface": "Si(111)-2×2 with adatoms: one adatom over a second-layer atom (the T4 site) and one rest atom in each 2×2 unit, as a model of the clean face's larger reconstruction. It is clean. The site is an adatom and the nearest rest atom (Si and Si), which are bare. In the equation, * marks a group on the surface.", "molecules": ["trisilylphosphine"], "series": [{"series": "dissociative adsorption, as the reaction changes (crystal: Si; face: (111)-2×2 with adatoms; cover of the other sites: none; at an adatom and the nearest rest atom (bare Si and bare Si))", "what_changes": "the reaction", "here": "P(SiH₃)₃(g) → P(SiH₃)₂* + SiH₃*"}, {"series": "dissociative adsorption, as the crystal changes (reaction: P(SiH₃)₃(g) → P(SiH₃)₂* + SiH₃*; face: (111)-2×2 with adatoms; cover of the other sites: none; site: an adatom and the nearest rest atom)", "what_changes": "the crystal", "here": "Si, at an adatom and the nearest rest atom (bare Si and bare Si)"}], "method": {"slab": "The slab has 8 atomic layers, and was built at the bulk's r²SCAN+rVV10 lattice constants. Its lowest two layers are held, as is the underside's ending of H. The top's reconstruction and cover were chosen, and weren't tested against others. For this record DFT relaxed all but the 36 held atoms of the slab's 111 (Si₉₉H₁₂), in a periodic cell of 13.31 by 13.31 Å at 60° (1.54 nm²) that is 30 Å high.", "dft": "Plane-wave PAW DFT in our DFT code, with a cutoff of 510 eV (around which the plane waves fade out), a 2×2 mesh of k-points shifted from Γ by 0.5 and 0.5 of a step, Gaussian smearing of 0.02 eV and a dipole correction. Each gas is one molecule in a box, at the same cutoff. Structures were converged on r²SCAN+rVV10's own forces, to 0.03 eV/Å unless a doubt says otherwise, by our optimiser, in which a learned potential only chooses the next point. Each energy is then a single point with a search for lower electronic states, magnetic ones included. The values in HSE06-D3(BJ), rev-vdW-DF2 and RPBE are such single points on r²SCAN+rVV10's structures, and not those methods' own minima or saddles. RPBE has no dispersion term, so can put a state that dispersion binds, as it does a large adsorbed molecule, far too high. The values on a finer k-mesh are single points on the same structures. VASP 6.6.1 repeated r²SCAN+rVV10's single points, with its own PAW datasets and a cutoff of 600 eV.", "search": "Paths were searched with the potential PET-MAD (PET-MAD-S 1.6, learned from r²SCAN without spin), with D3(BJ) added. From 4 choices of reacting atoms it relaxed 104 poses with the bonds half made, tried to climb from 16 of them to saddles, and drove the bonds from 10 other starts, and found 14 paths, repeats included. The choices were of these sorts: P(SiH₃)₂ goes to the Si adatom and SiH₃ to the Si rest atom; P(SiH₃)₂ goes to the Si rest atom and SiH₃ to the Si adatom. 3 of the lowest paths were then tried in DFT. The record gives one that runs downhill from the gas if there is one, and otherwise the lowest, preferring those without side reactions. Each saddle has a negative curvature in DFT, and was followed down on both sides. A lower path, or another reaction altogether, may exist. Any barrier between the gas and the path's start wasn't searched for in DFT.", "zero_point_terms": "They are harmonic, from the vibrations of 18 atoms at and around the reacting bonds, with all the others held. Each is for r²SCAN+rVV10's own states, and needn't suit a method whose value is between others. None is given for a value whose free molecule isn't wholly among those atoms.", "warnings": "The optimiser's points go through the program's interface for dynamics, which can warn of a trajectory's energy whenever the search jumps to an unrelated structure. A real change of electronic state at a given structure shows against its single point, and is then listed as a doubt."}, "known_errors": ["This sort of step missed our check against measurements. Against 3 measured activation energies of hydrides' and HCl's sticking on Si(001) and Ge(001), with zero-point terms added and the lowest of our mechanisms for each, r²SCAN+rVV10 was off by 0.33 eV on average (98% of their mean size), and too low in each. On the same structures the error was 0.26 eV (77%) in HSE06-D3(BJ), 0.21 eV (62%) in rev-vdW-DF2, 0.19 eV (57%) in RPBE. An apparent activation energy of sticking is only a rough measure of the saddle's energy from the gas.", "In 94 random steps of this kind, a second search with two to four times the tries found a path more than 0.1 eV lower, or one with no barrier, in 6, where barriers averaged 1.0 eV. Six slower ones hadn't ended, and neither search can find a mechanism that wasn't among its routes.", "On our structures, mostly of non-metals, VASP's single points repeated 133 of r²SCAN+rVV10's barriers to 0.008 eV on average (1% of their mean size), and 159 reaction energies to 0.012 eV (1%). A finer k-mesh moved such values by under 0.01 eV on average (under 1%), and by 0.17 eV at most.", "Energies are electronic ones, extrapolated to no smearing, with no zero-point, thermal or entropy terms and no spin–orbit coupling. They hold for this slab and coverage, and the slab's size wasn't varied for this case."], "doubts": ["Some of these results are doubtful; see the notes after them."], "reacting_bonds": {"site_and_mechanism": "P(SiH₃)₂ goes to the Si adatom and SiH₃ to the Si rest atom", "bonds_to_form": ["P112–Si110", "Si113–Si3"], "bonds_to_break": ["P112–Si113"], "bonds_free_to_break_or_stay": ["Si110–Si4"]}, "outcome": "One saddle was found on the path.", "values": [{"quantity": "barrier", "definition": "The energy of the saddle less that of the adsorbed complex. The path itself starts 0.05 eV above the latter, and no barrier between those two was calculated. In RPBE, another of the path's saddles or minima gives a larger value, which is the one given.", "eV": {"r²SCAN+rVV10": 0.15, "HSE06-D3(BJ)": 0.17, "rev-vdW-DF2": 0.13, "RPBE": 0.22, "r²SCAN+rVV10 on a finer k-mesh": 0.15, "r²SCAN+rVV10 in VASP": 0.17}, "agreement": "The slab's 3 methods with dispersion span 0.04 eV, or 27% of r²SCAN+rVV10's value.", "zero_point_term_to_add_eV": {"r²SCAN+rVV10": 0.01}}, {"quantity": "saddle's energy from the gas", "definition": "The energy of the saddle less that of the reactants apart. It's negative where the saddle lies below the gas's level.", "eV": {"r²SCAN+rVV10": -0.89, "HSE06-D3(BJ)": -1.31, "rev-vdW-DF2": -0.81, "RPBE": -0.01, "r²SCAN+rVV10 on a finer k-mesh": -0.89, "r²SCAN+rVV10 in VASP": -0.91}, "agreement": "The slab's 3 methods with dispersion agree on the sign, and span 0.50 eV, or 56% of r²SCAN+rVV10's value."}, {"quantity": "reverse barrier", "definition": "The energy of the saddle less that of the path's end.", "eV": {"r²SCAN+rVV10": 1.54, "HSE06-D3(BJ)": 1.53, "rev-vdW-DF2": 1.46, "RPBE": 1.44, "r²SCAN+rVV10 on a finer k-mesh": 1.54, "r²SCAN+rVV10 in VASP": 1.55}, "agreement": "The slab's 3 methods with dispersion span 0.08 eV, or 5% of r²SCAN+rVV10's value.", "zero_point_term_to_add_eV": {"r²SCAN+rVV10": 0.0}}, {"quantity": "largest rise", "definition": "Each method's own largest rise from one state to a later one, between the reactants and the products, among the states that it calculated. In r²SCAN+rVV10 it's from the adsorbed complex to the saddle.", "eV": {"r²SCAN+rVV10": 0.15, "HSE06-D3(BJ)": 0.17, "rev-vdW-DF2": 0.13, "RPBE": 0.26, "r²SCAN+rVV10 on a finer k-mesh": 0.15, "r²SCAN+rVV10 in VASP": 0.17}, "agreement": "The slab's 3 methods with dispersion span 0.04 eV, or 27% of r²SCAN+rVV10's value.", "zero_point_term_to_add_eV": {"r²SCAN+rVV10": 0.01}}, {"quantity": "adsorption energy", "definition": "The energy of the adsorbed complex less that of the reactants apart. It's negative where the gas binds, before it reacts. Only places near the reacting sites were searched.", "eV": {"r²SCAN+rVV10": -1.04, "HSE06-D3(BJ)": -1.48, "rev-vdW-DF2": -0.95, "RPBE": 0.26, "r²SCAN+rVV10 on a finer k-mesh": -1.04, "r²SCAN+rVV10 in VASP": -1.08}, "agreement": "The slab's 3 methods with dispersion agree on the sign, and span 0.53 eV, or 51% of r²SCAN+rVV10's value. RPBE, without dispersion, has the opposite sign to r²SCAN+rVV10."}, {"quantity": "reaction energy", "definition": "The energy of the path's end less that of the reactants apart. It's negative where the step releases energy. The product is the minimum in which this path ends, and may not be the lowest.", "eV": {"r²SCAN+rVV10": -2.43, "HSE06-D3(BJ)": -2.84, "rev-vdW-DF2": -2.28, "RPBE": -1.45, "r²SCAN+rVV10 on a finer k-mesh": -2.43, "r²SCAN+rVV10 in VASP": -2.46}, "agreement": "The slab's 3 methods with dispersion agree on the sign, and span 0.56 eV, or 23% of r²SCAN+rVV10's value. RPBE, without dispersion, has the same sign as r²SCAN+rVV10."}], "rate_constants": {"about": "log₁₀ of rates in s⁻¹ over one saddle at one site, by harmonic transition-state theory. Each takes its method's energies, and r²SCAN+rVV10's quantum vibrations of the atoms that the zero-point terms cover, with those under 50 cm⁻¹ raised to that. The spread is that of the methods with dispersion. It isn't the whole error, since tunnelling, other paths, anharmonic motion and the other atoms' entropy are left out. None is given where a barrier is too low for the theory, or from a molecule that the method binds by under 3kT. They haven't been checked against measurements, and aren't rates of growth or etching.", "tables": [{"of": "From the adsorbed complex over the saddle. The molecule can desorb instead, so this doesn't rank gases by how readily they react. In RPBE another saddle or minimum gives a larger rise, so there the step is probably slower.", "rates": [{"celsius": 400, "log10_per_second": {"r²SCAN+rVV10": 10.8, "HSE06-D3(BJ)": 10.6, "rev-vdW-DF2": 10.9, "RPBE": null}, "spread_in_decades": 0.3}, {"celsius": 600, "log10_per_second": {"r²SCAN+rVV10": 11.0, "HSE06-D3(BJ)": 10.9, "rev-vdW-DF2": 11.1, "RPBE": null}, "spread_in_decades": 0.2}, {"celsius": 800, "log10_per_second": {"r²SCAN+rVV10": 11.2, "HSE06-D3(BJ)": 11.1, "rev-vdW-DF2": 11.3, "RPBE": null}, "spread_in_decades": 0.2}, {"celsius": 1000, "log10_per_second": {"r²SCAN+rVV10": 11.3, "HSE06-D3(BJ)": 11.2, "rev-vdW-DF2": 11.4, "RPBE": null}, "spread_in_decades": 0.2}]}, {"of": "Backwards from the path's end over the saddle.", "rates": [{"celsius": 400, "log10_per_second": {"r²SCAN+rVV10": 0.4, "HSE06-D3(BJ)": 0.4, "rev-vdW-DF2": 0.9, "RPBE": 1.1}, "spread_in_decades": 0.5}, {"celsius": 600, "log10_per_second": {"r²SCAN+rVV10": 3.0, "HSE06-D3(BJ)": 3.0, "rev-vdW-DF2": 3.5, "RPBE": 3.6}, "spread_in_decades": 0.5}, {"celsius": 800, "log10_per_second": {"r²SCAN+rVV10": 4.7, "HSE06-D3(BJ)": 4.7, "rev-vdW-DF2": 5.0, "RPBE": 5.2}, "spread_in_decades": 0.3}, {"celsius": 1000, "log10_per_second": {"r²SCAN+rVV10": 5.8, "HSE06-D3(BJ)": 5.8, "rev-vdW-DF2": 6.1, "RPBE": 6.2}, "spread_in_decades": 0.3}]}]}, "notes": ["HSE06-D3(BJ)'s values are less sure, since the program warned of the adsorbed complex (dispersion reference change, gap may close)."], "states": {"about": "All of these are r²SCAN+rVV10's, unless a key names another method. An atom's number is its place in the cell, and a bonded neighbour is any atom within about 1.3 times the sum of the covalent radii, which at a saddle can be a mere contact. Energies count from the surface before the step, with any arriving gas far away. An imaginary wavenumber is from DFT's curvature along a direction that the optimiser's model gave, so its size is a lower limit. Stiff vibrations are the harmonic ones above 1300 cm⁻¹, of the atoms around the reacting bonds alone. Bader's charges are left out where their basins were doubtful, and on a slab with covalent bonds between like atoms, where their signs can mislead. Löwdin's are on another scale, and are too positive by the electrons that their orbitals miss, as their mean shows. Atoms' moments are Hirshfeld's. A slab's gap and edges are those of the whole thin slab at its k-points, surface states and underside included, so they aren't the material's own. Those points omit Γ, so they can overstate even the slab's gap, and serve only to compare states. Where a molecule has no bound empty level, its LUMO is a state of its box. The dipole is the whole cell's, and is positive where its positive end is on top.", "in_order": [{"state": "the surface before the step", "is": "a minimum", "lengths_Å": {"Si110–Si4": 2.47}, "bonded_neighbours_Å": {"Si3": "Si15 2.35, Si17 2.35, Si14 2.35", "Si4": "Si16 2.39, Si13 2.40, Si18 2.40, Si110 2.47", "Si110": "Si16 2.40, Si2 2.46, Si4 2.47, Si6 2.47"}, "loewdin_charges_e": {"Si3": -0.18, "Si4": 0.07, "Si110": 0.15, "mean of all atoms": 0.04}, "gap_eV": {"r²SCAN+rVV10": 0.8, "HSE06-D3(BJ)": 1.12}, "band_edges_from_the_vacuum_eV": {"r²SCAN+rVV10": {"highest_filled": -5.12, "lowest_empty": -4.32}, "HSE06-D3(BJ)": {"highest_filled": -5.25, "lowest_empty": -4.12}}, "dipole_e_Å": -0.23}, {"state": "the arriving gas", "is": "a molecule of Si₃PH₉", "lengths_Å": {"P112–Si113": 2.25}, "stiff_vibrations_per_cm": [2203, 2218, 2226], "bonded_neighbours_Å": {"P112": "Si113 2.25, Si121 2.25, Si117 2.25", "Si113": "H116 1.48, H114 1.48, H115 1.49, P112 2.25"}, "loewdin_charges_e": {"P112": -0.25, "Si113": 0.53, "mean of all atoms": 0.05}, "homo_lumo_gap_eV": {"r²SCAN+rVV10": 5.89, "HSE06-D3(BJ)": 6.32}}, {"state": "the adsorbed complex", "is": "a minimum off the path, the lowest that was found with the gas whole, which may lie at another site", "energy_eV": -1.04, "lengths_Å": {"P112–Si113": 2.28, "P112–Si3": 2.34, "P112–Si17": 3.71}, "stiff_vibrations_per_cm": [2212, 2237, 2256], "bonded_neighbours_Å": {"Si3": "P112 2.34, Si17 2.34, Si14 2.34, Si15 2.34", "Si17": "Si3 2.34, Si29 2.39, Si6 2.40, Si7 2.40", "P112": "Si117 2.28, Si113 2.28, Si121 2.28, Si3 2.34", "Si113": "H116 1.48, H114 1.48, H115 1.48, P112 2.28"}, "loewdin_charges_e": {"Si3": 0.14, "Si17": 0.04, "P112": -0.05, "Si113": 0.55, "mean of all atoms": 0.04}, "moments_muB": {"cell": 2.0, "Si111": 0.23, "Si109": 0.22, "Si110": 0.22}, "gap_eV": {"r²SCAN+rVV10": 0.12, "HSE06-D3(BJ)": 0.15}, "dipole_e_Å": 0.51, "other_bonds_since_the_reactants": "Si3–P112 formed"}, {"state": "the path's start", "is": "a minimum", "energy_eV": -0.99, "lengths_Å": {"P112–Si110": 2.34, "Si113–Si3": 4.34, "P112–Si113": 2.26, "Si110–Si4": 2.43}, "stiff_vibrations_per_cm": [2216, 2253, 2268], "bonded_neighbours_Å": {"Si3": "Si17 2.35, Si14 2.35, Si15 2.36", "Si4": "Si16 2.39, Si13 2.41, Si18 2.41, Si110 2.43", "Si110": "P112 2.34, Si2 2.43, Si6 2.43, Si4 2.43, Si16 2.52", "P112": "Si117 2.26, Si121 2.26, Si113 2.26, Si110 2.34", "Si113": "H116 1.48, H114 1.48, H115 1.48, P112 2.26"}, "loewdin_charges_e": {"Si3": -0.23, "Si4": 0.03, "Si110": 0.08, "P112": -0.06, "Si113": 0.55, "mean of all atoms": 0.04}, "gap_eV": {"r²SCAN+rVV10": 0.82, "HSE06-D3(BJ)": 1.14}, "dipole_e_Å": 0.88}, {"state": "the saddle", "is": "a saddle", "energy_eV": -0.89, "lengths_Å": {"P112–Si110": 2.34, "Si113–Si3": 3.28, "P112–Si113": 2.32, "Si110–Si4": 2.43}, "angles_deg": {"Si113–P112–Si110": 92, "Si4–Si110–P112": 134, "P112–Si113–Si3": 131}, "imaginary_wavenumber_per_cm": 82, "stiff_vibrations_per_cm": [2223, 2246, 2284], "bonded_neighbours_Å": {"Si3": "Si15 2.34, Si17 2.36, Si14 2.36", "Si4": "Si16 2.39, Si13 2.41, Si18 2.41, Si110 2.43", "Si110": "P112 2.34, Si4 2.43, Si2 2.44, Si6 2.45, Si16 2.55", "P112": "Si121 2.25, Si117 2.25, Si113 2.32, Si110 2.34", "Si113": "H116 1.47, H114 1.47, H115 1.48, P112 2.32"}, "loewdin_charges_e": {"Si3": -0.22, "Si4": 0.04, "Si110": 0.09, "P112": -0.1, "Si113": 0.54, "mean of all atoms": 0.04}, "gap_eV": {"r²SCAN+rVV10": 0.8, "HSE06-D3(BJ)": 1.12}, "dipole_e_Å": 0.71}, {"state": "the path's end", "is": "a minimum", "energy_eV": -2.43, "lengths_Å": {"P112–Si110": 2.25, "Si113–Si3": 2.35, "P112–Si113": 4.4, "Si110–Si4": 2.48}, "stiff_vibrations_per_cm": [2191, 2203, 2208], "bonded_neighbours_Å": {"Si3": "Si15 2.34, Si17 2.34, Si14 2.34, Si113 2.35", "Si4": "Si16 2.36, Si13 2.42, Si18 2.42, Si110 2.48", "Si110": "P112 2.25, Si2 2.46, Si6 2.46, Si4 2.48, Si16 2.67", "P112": "Si121 2.25, Si117 2.25, Si110 2.25", "Si113": "H116 1.49, H114 1.49, H115 1.49, Si3 2.35"}, "loewdin_charges_e": {"Si3": 0.01, "Si4": 0.0, "Si110": 0.18, "P112": -0.21, "Si113": 0.4, "mean of all atoms": 0.04}, "gap_eV": {"r²SCAN+rVV10": 0.67, "HSE06-D3(BJ)": 0.98}, "dipole_e_Å": -0.11}]}, "structures": {"about": "Positions in Å of the reacting groups and the atoms that hold them, with the vacuum along +z. The slab is periodic in its plane, so two bonded atoms may be printed a cell apart. The minima and saddles are r²SCAN+rVV10's.", "the path's start": "Si2 8.96 0.14 17.58; Si3 5.55 1.92 18.17; Si4 12.04 1.92 17.58; Si6 8.96 3.70 17.58; Si13 13.23 -0.11 17.06; Si14 6.60 0.13 17.06; Si15 3.47 1.92 17.07; Si16 9.98 1.92 16.36; Si17 6.60 3.72 17.06; Si18 13.23 3.96 17.06; Si110 9.98 1.92 18.88; P112 9.96 1.92 21.22; Si113 7.81 1.92 21.88; H114 7.21 0.69 21.33; H115 7.76 1.92 23.37; H116 7.22 3.16 21.33; Si117 11.03 3.77 21.93; H118 12.41 3.67 21.42; H119 10.28 4.91 21.36; H120 11.01 3.81 23.42; Si121 11.02 0.04 21.91; H122 12.40 0.15 21.41; H123 10.99 -0.01 23.40; H124 10.26 -1.08 21.32", "the saddle": "Si2 8.97 0.16 17.58; Si3 5.52 1.92 18.11; Si4 12.05 1.92 17.58; Si6 8.97 3.69 17.58; Si13 13.23 -0.12 17.07; Si14 6.61 0.12 17.06; Si15 3.43 1.92 17.05; Si16 9.99 1.92 16.36; Si17 6.61 3.73 17.06; Si18 13.23 3.96 17.07; Si110 10.01 1.92 18.91; P112 9.59 1.91 21.21; Si113 7.30 1.92 20.87; H114 7.24 0.62 20.19; H115 6.55 1.92 22.15; H116 7.24 3.23 20.19; Si117 10.50 3.80 22.04; H118 11.93 3.79 21.66; H119 9.76 4.90 21.40; H120 10.34 3.82 23.51; Si121 10.47 0.01 22.02; H122 11.92 0.05 21.76; H123 10.19 -0.09 23.47; H124 9.80 -1.08 21.27", "the path's end": "Si2 9.00 0.17 17.65; Si3 5.55 1.92 17.78; Si4 11.99 1.92 17.66; Si6 9.00 3.68 17.65; Si13 13.20 -0.09 17.09; Si14 6.68 0.02 17.02; Si15 3.34 1.92 17.01; Si16 9.99 1.92 16.41; Si17 6.68 3.82 17.02; Si18 13.20 3.94 17.09; Si110 9.96 1.92 19.08; P112 9.81 1.93 21.33; Si113 5.58 1.92 20.13; H114 6.28 0.71 20.62; H115 4.18 1.92 20.65; H116 6.28 3.13 20.63; Si117 11.27 3.61 21.61; H118 12.53 3.40 20.84; H119 10.61 4.86 21.17; H120 11.60 3.70 23.06; Si121 11.26 0.24 21.61; H122 12.52 0.45 20.85; H123 11.59 0.14 23.06; H124 10.60 -1.01 21.16"}, "notes_on_the_results": {"doubts": ["In the adsorbed complex the surface's own atoms have moments of 1.9 μB in all, which the surface before the step lacks. The values include that change.", "The total spin changes between the reactants apart and the adsorbed complex. The crossing between the spin states wasn't calculated, and may lie higher or slow the step."]}, "run_times": ["relaxations with the learned potential PET-MAD and D3(BJ) (111 atoms): 31 s on 8 vCPUs (AMD EPYC).", "search for the step's paths with the learned potential PET-MAD and D3(BJ) (124 atoms): 2,250 s on 16 vCPUs (AMD EPYC).", "r²SCAN+rVV10 relaxation in our DFT code, with the learned potential PET-MAD choosing the steps, 5 runs (111 to 124 atoms): 46 to 491 s each on 16 vCPUs (AMD EPYC, Intel Xeon).", "r²SCAN+rVV10 single point in our DFT code, with a search for lower electronic states, 9 runs (111 to 124 atoms): 126 to 830 s each on 16 vCPUs (AMD EPYC, Intel Xeon).", "r²SCAN+rVV10 relaxation of a molecule in our DFT code, with the learned potential PET-MAD choosing the steps (13 atoms): 33 s on 8 vCPUs (AMD EPYC).", "r²SCAN+rVV10 single point of a molecule in our DFT code, with a search for lower electronic states, 2 runs (13 atoms): 25 to 71 s each on 8 vCPUs (AMD EPYC, Intel Xeon).", "r²SCAN+rVV10 search for saddles and their ends in our DFT code, with the learned potential PET-MAD choosing the steps (124 atoms): 917 s on 16 vCPUs (AMD EPYC).", "rev-vdW-DF2 single point of a molecule in our DFT code, with a search for lower electronic states (13 atoms): 19 s on 8 vCPUs (AMD EPYC).", "RPBE single point of a molecule in our DFT code, with a search for lower electronic states (13 atoms): 13 s on 8 vCPUs (AMD EPYC).", "HSE06-D3(BJ) single point of a molecule in our DFT code, with a search for lower electronic states (13 atoms): 27 s on 8 vCPUs (AMD EPYC).", "rev-vdW-DF2 single point in our DFT code, with a search for lower electronic states (111 atoms): 88 s on 16 vCPUs (AMD EPYC).", "RPBE single point in our DFT code, with a search for lower electronic states (111 atoms): 73 s on 16 vCPUs (AMD EPYC).", "HSE06-D3(BJ) single point in our DFT code, with a search for lower electronic states (111 atoms): 20 s on one H200.", "rev-vdW-DF2 single points on 4 structures in our DFT code, with a search for lower electronic states (124 atoms): 834 s on 16 vCPUs (AMD EPYC).", "RPBE single points on 4 structures in our DFT code, with a search for lower electronic states (124 atoms): 677 s on 16 vCPUs (AMD EPYC).", "HSE06-D3(BJ) single points on 4 structures in our DFT code, with a search for lower electronic states (124 atoms): 116 s on one H100.", "r²SCAN+rVV10 single points on 4 structures in our DFT code, with a search for lower electronic states (124 atoms): 1,735 s on 32 vCPUs (AMD EPYC).", "r²SCAN+rVV10 force constants by finite differences in our DFT code, 5 runs (111 to 124 atoms): 560 to 5,603 s each on 16 vCPUs (AMD EPYC, Intel Xeon).", "r²SCAN+rVV10 force constants by finite differences in our DFT code (13 atoms): 359 s on 8 vCPUs (AMD EPYC)."]}